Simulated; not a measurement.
{"material": "amorphous SiO₂/largely crystalline HfO₂ with an oxide layer of 50% C and 50% Sr", "family": "dipole layers between amorphous silica and largely crystalline hafnia", "design": {"dopant": "C", "codopant": "Sr", "share": 50}, "added_cations_1e14_per_cm2": {"C": 3.63, "Sr": 3.63}, "method": "Learned potentials made this structure. NEP89 quenched the two films, and PET-MAD relaxed them, and then, with every mass set to 25 u, melted the middle of the stack at 5000 K, held it at 3200 K for 4.5 ps, cooled it to 1400 K in 9 ps and then to 100 K, and relaxed it. r²SCAN at 500 eV (PAW, Γ point, dipole correction) then relaxed it for up to 12 steps, towards 0.12 eV/Å. Atoms tagged 0 stayed where the potentials put them, and those tagged 2 moved as one body. The undoped stacks' and crystalline oxides' values were calculated beforehand in the DFT code, with the same PAW files. A threshold shift is the vacuum step of a blank, which is the same stack with a layer of HfO₂, less this stack's. In trials with C alone, no chain of bonds joined the silica to the hafnia in 12 of 16 cells. The shift of such a cell is that of two separate faces with the oxide between them, and not of a bonded gate stack. About half of the carbon was free CO₂.", "check_against_measurements": "This method missed its check: for six elements, differences between mean shifts were 0.32 V off, where 0.25 was allowed and predicting no change gives 0.44. That supports a large change's direction, and not its size. The other quantities are unchecked. No measured shift was compared for C. Measured with Sr alone, in other stacks: the most negative of five caps of unknown dose (Kirsch et al., Applied Physics Letters, 2008), whose shifts were 0.25 to 0.6 V in size (Sivasubramani et al., VLSI Symposium 2007).", "limits": "There is no silicon channel, gate metal or fixed charge, and the layer was put at the interface by hand. The potentials have no explicit long-range electrostatics. PET-MAD's energies favour large dipoles more than r²SCAN's do, so it probably exaggerates differences between layers. The slab's free faces can set its gap. The melt's height is fixed by an assumed volume for each oxide, which the added thickness mostly repeats.", "note": "This is one small glass. Its step scatters from glass to glass by 0.6 to 1.2 V, depending on the layer, so only the mean of many is a prediction. A state's shares are as the DFT code divides it among the atoms, and another division would give other shares.", "zero_of_the_shifts": "The blank only adds HfO₂ to HfO₂, which should shift nothing, yet its vacuum step lies 0.26 ± 0.05 V from that of the stack with no layer, for an unknown cause. So the zero of these shifts is unsure by about that much, and those from the blank were mostly more negative than the measured ones.", "threshold_shift_of_all_cells_V": {"mean": -0.908, "standard_error": 0.102, "cells": 125, "mean_from_the_stack_with_no_layer": -0.639}, "r2SCAN": {"vacuum_step_hafnia_less_silica_eV": 1.0, "slab_gap_eV": 2.978, "highest_filled_state_shares": {"O": 0.95, "Si": 0.0, "Hf": 0.05, "Sr": 0.0, "C": 0.0}, "lowest_empty_state_shares": {"O": 0.67, "Si": 0.33, "Hf": 0.0, "Sr": 0.0, "C": 0.0}, "threshold_shift_V": -1.951, "largest_force_left_eV_per_angstrom": 0.112, "dopants": {"C": {"effective_coordination_number": 2.72, "oxygen_bond_angstrom": 1.254, "share_of_its_oxygens_on_Si": 0.0, "share_of_its_oxygens_on_Hf": 0.55}, "Sr": {"effective_coordination_number": 5.75, "oxygen_bond_angstrom": 2.496, "share_of_its_oxygens_on_Si": 0.19, "share_of_its_oxygens_on_Hf": 0.76}}, "Si_O_Si_bridges": 46, "oxygens_on_one_Si": 3, "O_O_bonds": 0}, "structure_from_the_learned_potentials": {"cell_angstrom": [10.5, 10.5, 30.0], "elements": "O O O O Si O O Si O O O Si O O Si O O Si O O O O O O O O O O Si O Si O Si O O Si O Si O O O O Si O Si O O Si O O Si Si Si O O Si O O O O O Si Si O Si Si O Si Si Si O O O O O O O O O O Hf Hf Hf Hf Hf O Hf O O Hf Hf O O O O O O O O Hf O O O Hf Hf O Hf O O Hf Hf O Hf O O Hf O O O O O O Hf O O Hf Hf Hf O O Hf Hf Hf O Hf O O O O O O O O O O Sr C C C O O Sr O C O O O O Sr O O O Sr O", "tags": "01000010101100001000110010110110011101110110101010101000111111100011011021212121222121112212122222112212122111122221211112211211211122221111122111111111111111111111", "positions_angstrom": [[1.927, 1.31, 7.826], [5.426, 8.57, 16.303], [3.949, 4.829, 6.055], [0.362, 1.265, 5.705], [1.901, 1.433, 6.193], [4.692, 8.739, 5.571], [6.775, 5.427, 13.025], [2.369, 4.428, 6.185], [0.746, 1.435, 12.166], [0.579, 6.617, 7.628], [0.501, 6.566, 12.362], [5.16, 5.516, 13.257], [9.398, 4.539, 7.406], [5.057, 4.369, 8.255], [8.849, 8.543, 6.25], [2.846, 0.21, 5.678], [1.24, 9.368, 12.301], [0.757, 1.27, 8.942], [10.086, 7.746, 5.529], [2.122, 8.178, 6.05], [9.298, 10.022, 12.019], [8.894, 5.305, 11.616], [7.41, 8.107, 5.618], [7.438, 3.297, 8.631], [5.473, 3.195, 10.519], [5.612, 6.641, 6.864], [4.753, 7.926, 9.749], [2.603, 7.416, 11.366], [5.364, 5.053, 6.824], [0.732, 4.121, 12.007], [4.434, 2.878, 11.709], [6.166, 9.104, 7.689], [8.04, 3.655, 7.154], [2.879, 2.843, 11.291], [0.205, 5.204, 9.744], [9.21, 8.47, 9.314], [9.86, 1.13, 8.138], [0.314, 10.454, 11.619], [4.798, 1.366, 12.156], [0.76, 2.604, 9.831], [2.357, 2.89, 5.631], [8.039, 9.388, 9.883], [7.46, 6.011, 11.644], [6.804, 4.389, 6.343], [1.272, 2.741, 11.355], [1.598, 4.3, 7.64], [4.338, 9.248, 11.98], [5.981, 8.136, 6.381], [6.749, 10.173, 12.008], [1.528, 5.65, 5.43], [5.256, 10.48, 11.467], [9.491, 1.085, 6.55], [6.215, 4.109, 9.42], [8.904, 10.156, 6.099], [3.611, 9.394, 7.877], [0.962, 7.053, 6.111], [4.499, 4.044, 12.856], [10.155, 7.752, 10.258], [7.633, 7.652, 11.779], [0.646, 0.01, 9.995], [6.748, 5.447, 10.245], [7.964, 9.249, 11.523], [4.155, 7.798, 11.263], [8.875, 8.168, 7.824], [4.966, 9.235, 8.768], [0.256, 5.11, 8.144], [4.864, 6.602, 12.07], [10.455, 5.438, 11.324], [3.306, 9.262, 6.277], [1.54, 7.819, 12.541], [5.188, 10.476, 9.821], [8.444, 2.309, 6.33], [2.648, 6.534, 24.508], [6.187, 2.639, 20.284], [2.644, 1.285, 24.511], [8.13, 5.225, 18.792], [6.146, 8.974, 24.567], [10.4, 8.04, 17.406], [4.393, 1.325, 22.557], [4.112, 8.454, 19.882], [9.647, 5.163, 23.036], [4.396, 2.578, 24.141], [0.897, 7.827, 24.138], [4.13, 6.892, 16.57], [7.895, 7.827, 24.138], [2.595, 0.16, 20.91], [1.312, 8.227, 16.07], [1.26, 3.442, 15.952], [7.895, 1.327, 22.556], [0.896, 2.577, 24.139], [1.025, 1.591, 20.452], [2.647, 8.975, 24.57], [1.963, 7.668, 14.085], [0.898, 4.048, 22.75], [0.892, 1.326, 22.555], [2.647, 3.726, 24.568], [9.645, 6.531, 24.509], [7.894, 6.577, 22.554], [4.253, 5.959, 18.295], [2.824, 9.63, 19.069], [6.144, 6.534, 24.508], [9.646, 3.723, 24.562], [8.457, 2.297, 18.636], [2.649, 10.413, 23.042], [10.029, 9.194, 19.208], [6.146, 1.285, 24.511], [6.146, 5.164, 23.038], [9.679, 2.645, 20.855], [8.738, 10.34, 18.195], [7.772, 6.369, 20.375], [4.523, 1.603, 20.469], [7.896, 9.3, 22.751], [6.146, 10.414, 23.041], [9.647, 8.971, 24.562], [6.147, 3.725, 24.565], [9.9, 1.38, 17.509], [4.394, 6.575, 22.552], [9.624, 3.432, 16.658], [9.375, 7.653, 20.224], [0.911, 0.243, 18.82], [6.072, 5.393, 20.979], [4.396, 4.048, 22.751], [4.396, 7.826, 24.138], [9.63, 0.036, 20.834], [2.775, 2.671, 20.277], [7.897, 2.578, 24.139], [7.862, 1.534, 20.481], [9.602, 3.964, 19.297], [4.396, 9.298, 22.752], [2.683, 5.722, 20.741], [0.81, 6.51, 20.409], [4.582, 6.585, 20.228], [9.648, 10.413, 23.039], [0.9, 9.3, 22.752], [2.647, 5.163, 23.038], [7.896, 4.05, 22.75], [6.285, 0.159, 20.839], [9.654, 5.26, 20.968], [1.363, 8.295, 19.742], [7.656, 8.388, 16.143], [10.26, 9.249, 14.78], [9.647, 1.281, 24.511], [0.895, 6.574, 22.554], [0.54, 5.359, 18.802], [4.248, 0.576, 18.771], [2.021, 5.113, 14.175], [10.307, 10.323, 15.433], [6.539, 7.86, 16.207], [0.087, 3.945, 15.937], [6.906, 2.422, 14.452], [2.958, 8.672, 17.158], [6.255, 9.623, 18.512], [4.44, 5.89, 14.64], [7.843, 2.534, 13.777], [6.344, 6.578, 16.302], [6.45, 7.5, 19.524], [10.31, 4.985, 15.24], [0.595, 2.647, 18.668], [2.507, 4.151, 18.275], [9.447, 0.769, 15.483], [8.766, 2.661, 13.089], [0.836, 10.463, 16.255], [8.803, 6.24, 16.729], [2.237, 6.353, 16.294]]}, "structure_after_r2SCAN": {"cell_angstrom": [10.5, 10.5, 30.0], "elements": "O O O O Si O O Si O O O Si O O Si O O Si O O O O O O O O O O Si O Si O Si O O Si O Si O O O O Si O Si O O Si O O Si Si Si O O Si O O O O O Si Si O Si Si O Si Si Si O O O O O O O O O O Hf Hf Hf Hf Hf O Hf O O Hf Hf O O O O O O O O Hf O O O Hf Hf O Hf O O Hf Hf O Hf O O Hf O O O O O O Hf O O Hf Hf Hf O O Hf Hf Hf O Hf O O O O O O O O O O Sr C C C O O Sr O C O O O O Sr O O O Sr O", "tags": "01000010101100001000110010110110011101110110101010101000111111100011011021212121222121112212122222112212122111122221211112211211211122221111122111111111111111111111", "positions_angstrom": [[1.927, 1.31, 7.826], [5.771, 8.058, 16.26], [3.949, 4.829, 6.055], [0.362, 1.265, 5.705], [1.901, 1.433, 6.193], [4.692, 8.739, 5.571], [6.864, 5.33, 12.937], [2.369, 4.428, 6.185], [0.781, 1.332, 12.165], [0.579, 6.617, 7.628], [0.48, 6.512, 12.278], [5.264, 5.408, 13.158], [9.398, 4.539, 7.406], [5.057, 4.369, 8.255], [8.849, 8.543, 6.25], [2.846, 0.21, 5.678], [1.322, 9.254, 12.281], [0.757, 1.27, 8.942], [10.086, 7.746, 5.529], [2.122, 8.178, 6.05], [9.368, 9.918, 12.021], [8.935, 5.146, 11.531], [7.41, 8.107, 5.618], [7.438, 3.297, 8.631], [5.48, 3.093, 10.451], [5.612, 6.641, 6.864], [4.784, 7.888, 9.696], [2.622, 7.313, 11.226], [5.364, 5.053, 6.824], [0.797, 4.026, 11.996], [4.486, 2.755, 11.668], [6.166, 9.104, 7.689], [8.04, 3.655, 7.154], [2.921, 2.7, 11.287], [0.249, 5.184, 9.734], [9.25, 8.485, 9.304], [9.86, 1.13, 8.138], [0.384, 10.342, 11.608], [4.874, 1.268, 12.164], [0.771, 2.584, 9.843], [2.357, 2.89, 5.631], [8.063, 9.361, 9.899], [7.539, 5.919, 11.575], [6.804, 4.389, 6.343], [1.314, 2.633, 11.365], [1.598, 4.3, 7.64], [4.368, 9.127, 11.958], [5.981, 8.136, 6.381], [6.784, 10.036, 12.046], [1.528, 5.65, 5.43], [5.3, 10.364, 11.496], [9.491, 1.085, 6.55], [6.208, 4.072, 9.409], [8.904, 10.156, 6.099], [3.611, 9.394, 7.877], [0.962, 7.053, 6.111], [4.593, 3.933, 12.78], [10.305, 7.84, 10.17], [7.739, 7.549, 11.715], [0.695, -0.003, 9.978], [6.763, 5.403, 10.2], [8.024, 9.163, 11.538], [4.176, 7.695, 11.203], [8.875, 8.168, 7.824], [4.966, 9.235, 8.768], [0.256, 5.11, 8.144], [4.892, 6.484, 11.986], [10.501, 5.314, 11.321], [3.306, 9.262, 6.277], [1.607, 7.68, 12.465], [5.212, 10.436, 9.847], [8.444, 2.309, 6.33], [3.257, 5.829, 24.357], [6.809, 1.908, 20.116], [3.253, 0.58, 24.36], [8.749, 4.614, 18.636], [6.755, 8.269, 24.415], [10.717, 7.515, 17.304], [5.002, 0.619, 22.405], [4.672, 7.729, 19.52], [10.256, 4.458, 22.885], [5.005, 1.872, 23.99], [1.506, 7.121, 23.987], [4.42, 6.442, 16.558], [8.504, 7.122, 23.987], [3.169, -0.538, 20.758], [1.614, 7.764, 15.964], [1.768, 3.004, 15.67], [8.504, 0.622, 22.405], [1.505, 1.871, 23.988], [1.596, 0.914, 20.32], [3.256, 8.269, 24.419], [2.187, 7.396, 13.926], [1.507, 3.343, 22.599], [1.501, 0.62, 22.403], [3.256, 3.02, 24.417], [10.254, 5.826, 24.357], [8.502, 5.871, 22.402], [4.676, 5.286, 18.131], [3.36, 9.023, 18.933], [6.753, 5.828, 24.357], [10.255, 3.017, 24.41], [8.981, 1.792, 18.472], [3.258, 9.708, 22.89], [10.568, 8.531, 19.168], [6.755, 0.579, 24.36], [6.755, 4.458, 22.886], [10.273, 1.929, 20.664], [9.143, 9.848, 18.434], [8.354, 5.703, 20.251], [5.138, 0.931, 20.341], [8.505, 8.594, 22.599], [6.755, 9.708, 22.89], [10.256, 8.266, 24.411], [6.756, 3.02, 24.414], [10.345, 0.764, 17.427], [5.003, 5.869, 22.4], [10.164, 2.73, 16.424], [9.977, 6.977, 20.176], [1.431, -0.43, 18.642], [6.657, 4.701, 20.805], [5.005, 3.342, 22.6], [5.005, 7.12, 23.987], [10.312, -0.652, 20.765], [3.346, 1.978, 20.126], [8.506, 1.872, 23.988], [8.486, 0.779, 20.268], [10.204, 3.341, 19.157], [5.005, 8.592, 22.601], [3.288, 5.046, 20.614], [1.419, 5.833, 20.273], [5.152, 5.885, 20.069], [10.257, 9.707, 22.888], [1.509, 8.594, 22.601], [3.256, 4.457, 22.887], [8.505, 3.344, 22.598], [6.847, -0.544, 20.707], [10.263, 4.567, 20.815], [1.915, 7.625, 19.574], [7.992, 7.838, 16.232], [10.366, 8.618, 14.71], [10.255, 0.575, 24.36], [1.504, 5.868, 22.403], [1.185, 4.681, 18.664], [4.803, -0.065, 18.631], [2.292, 4.83, 14.062], [10.435, 9.713, 15.324], [6.857, 7.322, 16.169], [0.543, 3.366, 15.718], [6.952, 2.208, 14.855], [3.286, 8.228, 16.968], [6.779, 8.966, 18.432], [4.623, 5.732, 14.56], [7.802, 2.254, 14.064], [6.648, 6.044, 16.152], [7.039, 6.816, 19.38], [10.634, 4.413, 15.077], [1.144, 1.972, 18.472], [3.088, 3.374, 18.088], [9.533, 0.096, 15.485], [8.629, 2.323, 13.253], [1.066, 9.948, 16.002], [9.13, 5.658, 16.588], [2.517, 5.939, 16.163]]}, "run_times": ["melt and quench of 2 cells with the learned potential PET-MAD, 64 runs (164 atoms): 3,120 to 6,365 s each on 4 vCPUs (AMD EPYC, Intel Xeon).", "r²SCAN relaxation, 126 runs (164 atoms): 110 to 1,113 s each on 16 vCPUs (AMD EPYC, Intel Xeon).", "HSE06 single point, 4 runs (164 atoms): 417 to 576 s each on 16 vCPUs (AMD EPYC)."]}